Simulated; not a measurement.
{"formula": "AgGaAl2", "space_group": "R-3m", "property": "electric field gradients and quadrupole couplings", "method": {"name": "r²SCAN", "program": "dft", "known_error": "In our tests on 74 crystals, 83 quadrupole couplings of various elements lay typically 10% from the measured ones, and within 25% four times in five, though small ones can be far off."}, "notes": ["The gradients are for atoms at rest. Vzz is the tensor's principal value of largest size. A coupling is the size of eQVzz/h, for the isotope's tabulated quadrupole moment Q (Stone, IAEA, INDC(NDS)-0833, 2021)."], "caution": "Some of these results are doubtful; see the notes after them.", "values": {"sites": {"Ag": {"Vzz_1e21_V_per_m2": -3.65, "asymmetry": 0.0}, "Ga": {"Vzz_1e21_V_per_m2": -7.37, "asymmetry": 0.0, "isotope": "69Ga", "quadrupole_coupling_size_MHz": 30.5, "highest_NQR_line_MHz": 15.2}, "Al": {"Vzz_1e21_V_per_m2": -0.97, "asymmetry": 0.0, "Vzz_axis": "along c", "isotope": "27Al", "quadrupole_coupling_size_MHz": 3.43, "highest_NQR_line_MHz": 1.03}}}, "structure": {"cell": {"a": 2.992, "c": 25.63}, "sites": [["Ag", "3a", 0, 0, 0], ["Ga", "3b", 0, 0, 0.5], ["Al", "6c", 0, 0, 0.2494]], "relaxed_in": "r²SCAN", "starting_structure": "a calculated one from the Alexandria database"}, "ground_state": {"method": "r²SCAN", "program": "dft", "energy_above_hull_meV_per_atom": 45, "magnetic_order": "none"}, "notes_on_the_results": {"notes": ["By Löwdin's projections, Al's p orbital along the axis of Vzz holds 0.81 electrons, and the two across it 0.68 each on average. These counts move charge from anions to cations, so they compare only between sites with like neighbours, and to about 0.03 electron. In our tests an imbalance of under 0.2 electron followed the gradient poorly.", "At Ag and Ga, a coarser mesh of k-points may change the gradient by up to a quarter, or by 0.04 × 10²¹ V/m² where it is small."]}, "run_times": {"this_property": ["r²SCAN single point with electric field gradients (4 atoms, 21,296 k-points): 18 s on 16 vCPUs (AMD EPYC).", "r²SCAN single point with electric field gradients (4 atoms, 6,272 k-points): 18 s on 4 vCPUs (AMD EPYC).", "r²SCAN single point (4 atoms, 3,456 k-points): 15 s on 4 vCPUs (AMD EPYC).", "Together these used 7.0 vCPU-minutes."]}}